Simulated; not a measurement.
{"formula": "CeMnAsO", "space_group": "P4/nmm", "property": "lattice thermal conductivity", "of": {"temperature_K": 300}, "method": {"name": "the phonons' Boltzmann equation with three-phonon, four-phonon and isotope scattering but none by spins, and wave-like tunnelling between branches, on forces from r²SCAN", "program": "The DFT code, phono3py 4.13 and FourPhonon 1.3, with our own scripts for the force constants", "known_error": "In our test of r²SCAN near 300 K on 44 crystals that are bonded in three dimensions, it lay typically 13% above single crystals' measured values and 50% above polycrystals', and one in ten was off by a factor of 2. None of those was a metal or a magnet, or held hydrogen."}, "notes": ["The crystal is taken as perfectly ordered, and any mixing of its elements on one kind of site, as in a solid solution, would usually lower the conductivity, and greatly if their masses differ widely.", "The conductivity is a mean over directions, for the perfect lattice as it is at 0 K, whether or not that survives to this temperature.", "The force constants were fitted to the forces in 90 randomly displaced supercells, without the long-range forces of Born charges, for which the crystal's gap in r²SCAN is too narrow.", "The strongest bonds set the cubic forces' share, which says little of a loosely held atom.", "The carriers' medians are weighted by the heat that each mode carries, and that of the free path needn't be the product of the other two. These medians follow whichever modes still carry the heat, so more scattering can raise them.", "The carriers' speed along a direction is only its part that way, and the figures that name no direction are of the mean.", "Branches are counted from the lowest at each wavevector.", "The phonons' mesh has 1,183 wavevectors, and a listed mode's share of the heat is that of all its equivalent wavevectors together. The modes nearest Γ also stand for the longer waves that the mesh misses, so their shares, and those of the lowest frequencies, depend on the mesh.", "Tunnelling between branches is in the conductivity, and is left out of the shares of the heat and of the medians.", "The grains' walls are taken to scatter every phonon. The values by axis within one grain include tunnelling.", "The heat capacity and the diffusivity too are the vibrations' alone.", "Wavevectors q are in the reciprocal axes of the conventional cell.", "The remaining notes are on the crystal's structure and ground state.", "r²SCAN leaves the 4f electron of trivalent Ce at the Fermi level, which can make an insulator a metal. A partly filled 4f shell has several states in r²SCAN, and a calculation can end in one that is up to 0.1 eV per atom above the lowest.", "Beside the open 4f shell of trivalent Ce, Eu or Yb, the gap in r²SCAN usually opens at the 4f levels, and was 4 to 8 times too narrow in our tests on five oxides.", "r²SCAN can choose the wrong magnetic order, or give one to a crystal that really has none."], "caution": "Some of these results are doubtful; see the notes after them.", "values": {"conductivity_W_per_m_K": 8.3, "conductivity_by_axis_W_per_m_K": {"a": 10, "b": 10, "c": 3.8}, "isotopically_pure_conductivity_W_per_m_K": 8.3, "conductivity_in_100_nm_grains_W_per_m_K": 5.3, "conductivity_by_axis_within_one_100_nm_grain_W_per_m_K": {"a": 7.2, "b": 7.2, "c": 1.6}, "frequency_below_which_heat_is_carried_in_100_nm_grains_cm-1": {"50%": 79, "90%": 309}, "percent_of_heat_by_the_lowest_three_branches_in_100_nm_grains": 48, "lattice_thermal_diffusivity_mm2_per_s": 4.1, "isochoric_heat_capacity_MJ_per_m3_K": 2.04, "heat_carriers": {"median_free_path_nm": 33, "median_speed_km_per_s": 2.3, "median_lifetime_ps": 15, "percent_of_heat_capacity_that_carries_half_the_heat": 2.2}, "heat_carriers_along_the_best_direction": {"median_speed_km_per_s": 1.8, "median_lifetime_ps": 12, "percent_of_heat_capacity_that_carries_half_the_heat": 2.0}, "heat_carriers_along_the_worst_direction": {"median_speed_km_per_s": 1.6, "median_lifetime_ps": 56, "percent_of_heat_capacity_that_carries_half_the_heat": 0.13}, "frequency_below_which_heat_is_carried_cm-1": {"50%": 60, "90%": 223}, "percent_of_heat_by_frequency_cm-1": {"0 to 50": 41, "50 to 100": 34, "100 to 150": 10, "150 to 200": 3, "200 to 250": 3, "250 to 300": 2, "300 to 350": 4, "over 350": 3}, "percent_of_heat_by_branch": {"1": 20, "2": 21, "3": 23, "4": 4, "5": 6, "6": 3, "7 to 24": 23}, "modes_that_carry_the_most_heat": [{"branch": 3, "at": "q = (1/13, 0, 0)", "equivalent_wavevectors": 4, "frequency_cm-1": 30, "speed_km_per_s": 4.7, "lifetime_ps": 85, "percent_of_heat": 4.2}, {"branch": 3, "at": "q = (0, 0, 1/7)", "equivalent_wavevectors": 2, "frequency_cm-1": 20, "speed_km_per_s": 3.6, "lifetime_ps": 340, "percent_of_heat": 4.0}, {"branch": 2, "at": "q = (1/13, 0, 0)", "equivalent_wavevectors": 4, "frequency_cm-1": 19, "speed_km_per_s": 2.9, "lifetime_ps": 150, "percent_of_heat": 2.9}, {"branch": 1, "at": "q = (1/13, 0, 1/7)", "equivalent_wavevectors": 8, "frequency_cm-1": 19, "speed_km_per_s": 2.3, "lifetime_ps": 150, "percent_of_heat": 2.8}, {"branch": 3, "at": "q = (1/13, 0, 1/7)", "equivalent_wavevectors": 8, "frequency_cm-1": 35, "speed_km_per_s": 4.2, "lifetime_ps": 29, "percent_of_heat": 1.9}, {"branch": 2, "at": "q = (1/13, 1/13, 0)", "equivalent_wavevectors": 4, "frequency_cm-1": 27, "speed_km_per_s": 2.9, "lifetime_ps": 100, "percent_of_heat": 1.7}, {"branch": 3, "at": "q = (1/13, 1/13, 0)", "equivalent_wavevectors": 4, "frequency_cm-1": 41, "speed_km_per_s": 4.3, "lifetime_ps": 43, "percent_of_heat": 1.6}, {"branch": 2, "at": "q = (1/13, 0, 1/7)", "equivalent_wavevectors": 8, "frequency_cm-1": 22, "speed_km_per_s": 2.7, "lifetime_ps": 53, "percent_of_heat": 1.5}], "heat_capacity_weighted_anharmonic_linewidth_percent_of_frequency": 1.5, "cubic_forces_at_classical_thermal_displacements_percent_of_harmonic": 17, "four_phonon_percent_of_heat_carrying_phonons_scattering": 8, "tunnelling_percent_of_conductivity": 1}, "structure": {"origin_choice": 2, "cell": {"a": 4.082, "c": 8.903}, "sites": [["Ce", "2c", 0.25, 0.25, 0.3672], ["Mn", "2a", 0.75, 0.25, 0], ["As", "2c", 0.25, 0.25, 0.8307], ["O", "2b", 0.75, 0.25, 0.5]], "relaxed_in": "r²SCAN", "starting_structure": "a calculated one from the Materials Project"}, "ground_state": {"method": "r²SCAN", "program": "dft", "energy_above_hull_meV_per_atom": 0, "magnetic_order": "antiferromagnetic"}, "notes_on_the_results": {"notes": ["The forces are those of the antiferromagnetic state that was calculated, at 0 K. Its spins then have less symmetry than the crystal, so the fit averages the force constants over their domains, and misses the harmonic forces by 3.9%. Heat that the spins carry is left out, and so is their scattering of phonons. That scattering would lower the lattice's part, above all where the spins are disordered. In our test at 300 K, MnF₂, MnO and MnTe, and NiO and Fe₂O₃ with a U, came out at 0.7 to 1.4 times their measured conductivities, but Cr₂O₃ at 3.4 times.", "The conductivity would be 9% higher without four-phonon scattering, and 4% lower in the relaxation-time approximation.", "Our own correction for the longest sound waves, which phono3py's mesh samples poorly, gives 10% of the conductivity.", "By the fitted force constants, the lowest optical mode at Γ is 61 cm⁻¹, moving the atoms mostly perpendicular to c, with 43% of its kinetic energy on Ce, 28% on As and 27% on Mn; and the lowest mode of the waves that double the cell, at Z, is 29 cm⁻¹, moving the atoms mostly perpendicular to c, with 90% of its kinetic energy on Ce. Under 40 cm⁻¹ the fit can be off by tens of cm⁻¹, and can hide a weak instability. A mode can be low because its atoms are heavy, so these shares needn't show which atom is held most loosely.", "The fitted force constants give no imaginary phonon.", "Its harmonic spectrum, by frozen waves, isn't settled, since shifts of the atoms by about 0.003 Å changed the energy or the moments by more than harmonic forces allow. So its stability isn't known, and the same may have spoilt the numbers here.", "The remaining notes are on the crystal's structure and ground state.", "In its magnetic order, a distortion shifts atoms by up to 0.02 Å, which is averaged out in the structure that is given."]}, "run_times": {"this_property": ["Drawing of randomly displaced supercells: 1 s on 4 vCPUs (AMD EPYC).", "r²SCAN single point, 94 runs (spin-polarised): from 81 s (24 atoms, 36 k-points) to 15 min (40 atoms, 4×4×4 k-mesh) on 16 vCPUs (AMD EPYC), summing to 7.3 h.", "phono3py and FourPhonon, phonon Boltzmann transport with three-phonon scattering and randomly sampled four-phonon processes, after a fit of force constants to given forces (8 atoms, 1,183 three-phonon q-points): 2.7 min on 16 vCPUs (AMD EPYC).", "Together these used 117 vCPU-hours."]}}